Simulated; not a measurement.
{"formula": "RbCuZrSe3", "space_group": "Cmcm", "property": "the band gap in the modified Becke–Johnson potential, a semilocal stand-in for a hybrid", "method": {"name": "the mBJ potential, starting from the crystal as relaxed in r²SCAN+rVV10", "program": "VASP 6.6.1", "run_in": "mBJ", "in_general": "Tran and Blaha's potential (2009) is made for gaps. It is self-consistent on the ground state's structure and magnetic order, without spin–orbit coupling. In our tests against measured gaps, it erred by 0.2 eV without bias for 29 common s–p semiconductors, where r²SCAN was 0.55 too low. mBJ averaged 0.7 too low for wide-gap insulators, 0.4 for empty d shells and 1.3 for copper(I). Open d shells can be far off. VASP gives the potential and its levels, and our own scripts find the band edges.", "caveats": ["The authors of mBJ fitted its two parameters to the measured band gaps of 23 solids, and this crystal may have been among them."]}, "structure": {"cell": {"a": 3.891, "b": 15.067, "c": 10.187}, "sites": [["Rb", "4c", 0, 0.2543, 0.25], ["Cu", "4c", 0, 0.5346, 0.25], ["Zr", "4a", 0, 0, 0], ["Se", "4c", 0, 0.9374, 0.25], ["Se", "8f", 0, 0.3791, 0.5518]], "relaxed_in": "r²SCAN+rVV10", "starting_structure": "a calculated one from the Alexandria database"}, "values": {"band_gap_in_mBJ_in_eV": 0.56, "excess_of_the_least_direct_gap_over_the_band_gap_in_mBJ_in_eV": 0}, "notes_on_the_results": {"notes": ["Band gap in mBJ, by VASP, on the structure that r²SCAN+rVV10 gave: 0.56 eV, direct, at Γ.", "The potential's strength c, which follows from the cell's mean of |∇ρ|/ρ, is 1.27. Becke and Johnson's own potential has c = 1.", "Band gap in r²SCAN+rVV10 itself, by our DFT code in the ground state: 0.48 eV, direct, at Γ."]}, "run_times": {"this_calculation": ["VASP, mBJ ground state and band-edge search (12 atoms, 81 k-points): 5.5 min on 16 vCPUs (AMD EPYC)."]}}